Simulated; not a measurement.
{"formula": "Y3MgO", "space_group": "Pm-3m", "property": "optical response and colour of a metal", "method": {"name": "r²SCAN", "program": "dft", "known_error": "In our tests on 21 metals, its reflectance near 633 nm missed the measured one by 4 percentage points in the median, but by 19 to 28 in copper, TiN and AuAl₂, and in an earlier test by 38 in VN."}, "notes": ["The spectrum is that of independent particles, without local fields or spin–orbit coupling. The free electrons' damping isn't calculated, but taken as 0.1 eV. The transitions between bands are smeared by 0.1 eV, and their lifetimes, which would smooth peaks and dips, are left out.", "A reflectance is a flat surface's at normal incidence, and the colour is that of its mirror reflection in daylight. They and ε are means over polarisations. The film is free-standing and has that mean ε, and the sunlight is AM1.5G. The sphere is far smaller than the wavelength, and a value for a range is a mean over photon energy. The dip is the lowest clear local minimum from 390 to 750 nm, and its place is only rough.", "The lowest plasmon is taken as the first energy at which ε₁ rises through zero with an ε₂ under 2, or under 5 if that zero is sharp. The strongest peak of energy loss can lie far higher. Over 8 eV ε₁ often grazes zero, so the plasmon can be many eV wide, and another zero could have counted. Its energy hasn't been tested against measurement."], "structure": {"cell": {"a": 4.835}, "sites": [["Y", "3c", 0, 0.5, 0.5], ["Mg", "1a", 0, 0, 0], ["O", "1b", 0.5, 0.5, 0.5]], "relaxed_in": "r²SCAN", "starting_structure": "a calculated one from the Alexandria database"}, "values": {"unscreened_plasma_energy_of_free_electrons_eV": 3.01, "lowest_plasmon_eV": 8.84, "interband_onset_eV": null, "reflectance_percent": {"450 nm": 52, "550 nm": 55, "633 nm": 46, "650 nm": 46}, "permittivity_at_633_nm": {"ε1": 4.6, "ε2": 16}, "dip_in_reflectance": {"wavelength_nm": 410, "reflectance_percent": 47}, "interband_ε2": {"0.5 eV": 19, "0.75 eV": 28, "1 eV": 26, "1.25 eV": 17, "1.5 eV": 15, "2 eV": 16, "3 eV": 9.1, "5 eV": 3.1}, "colour_CIELAB": {"L*": 77, "a*": -7, "b*": 0, "C*": 7}, "sunlight_absorbed_by_an_opaque_piece_percent": 49, "daylight_through_a_10_nm_film_percent": 24, "absorption_of_a_small_sphere_in_water_um2_per_um3": {"400 to 700 nm": 19, "700 to 1350 nm": 6.9}, "mean_interband_ε2_from_800_to_2500_nm": 22}, "ground_state": {"method": "r²SCAN", "program": "dft", "energy_above_hull_meV_per_atom": 28, "magnetic_order": "none"}, "notes_on_the_results": {"notes": ["The mean ε₁ first rises through zero at 0.52 eV, but with an ε₂ of 26 that is too damped to count as a plasmon. The lowest zero that is sharp, or has little loss, is the plasmon at 8.84 eV.", "Up to 8 eV, the mean ε₂ of the transitions between bands has local peaks of 28 at 0.8 eV, 21 at 2.2 eV and 6.0 at 5.8 eV. It is already over 1 at 0.3 eV, the lowest energy that is looked at, so no onset is given. A clear window, in which it stays under 1 just above the plasmon, is looked for only where the plasmon lies under 5 eV.", "Between 0.5 and 5 eV, a small sphere of it in water absorbs with its most prominent peak at 4.76 eV, where its cross-section for each volume is 110 μm² per μm³ and ε is −1.6 + 3.5i. The sphere's plasmon needs ε₁ near −3.5 and a small ε₂."]}, "run_times": {"this_property": ["r²SCAN single point with independent-particle optics (5 atoms, 9×9×9 k-mesh, 48 empty bands): 61 s on 4 vCPUs (AMD EPYC)."]}}